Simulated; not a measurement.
{"formula": "BaYAuTe2S", "space_group": "Cmcm", "property": "band gap", "method": {"name": "HSE06, without phonons or spin–orbit coupling, but for the values that name the coupling", "program": "dft", "known_error": "In our tests on 150 semiconductors to which it gave 1 to 4 eV, HSE06 missed the measured gap by 0.3 eV on average, and was up to about 1 eV too narrow in ionic ones."}, "notes": ["The change that spin–orbit coupling makes to the gap is from HSE06 made self-consistent with it.", "In our tests on 16 gaps under 4 eV, HSE06 with the coupling was 0.2 eV narrower than measured on average, and it can be 1 eV narrower in an ionic crystal.", "Coordinates of k are in the reciprocal axes of the conventional cell."], "structure": {"cell": {"a": 4.35, "b": 14.744, "c": 10.708}, "sites": [["Ba", "4c", 0, 0.2715, 0.25], ["Y", "4a", 0, 0, 0], ["Au", "4c", 0, 0.5232, 0.25], ["Te", "8f", 0, 0.3561, 0.5544], ["S", "4c", 0, 0.9311, 0.25]], "relaxed_in": "r²SCAN+rVV10", "starting_structure": "a calculated one from the Open Quantum Materials Database"}, "values": {"band_gap_eV": 1.32, "gap_type": "indirect", "valence_top_at": "Γ", "conduction_bottom_at": "zone-boundary point k = (0, 1, 0)", "least_direct_gap_eV": 1.69, "least_direct_gap_at": "Γ", "band_gap_with_spin_orbit_eV": 1.22, "least_direct_gap_with_spin_orbit_eV": 1.58}, "ground_state": {"method": "r²SCAN+rVV10", "program": "dft", "energy_above_hull_meV_per_atom": 73, "band_gap_eV": 0.94, "band_gap_with_spin_orbit_eV": 0.87, "magnetic_order": "none"}, "run_times": {"this_property": ["HSE06 single point with band energies (12 atoms, 48 k-points, bands at 1 k-point): 24 s on 16 vCPUs (AMD EPYC).", "HSE06 single point (12 atoms, 12 k-points): 13 s on 16 vCPUs (AMD EPYC).", "HSE06+SOC single point (12 atoms, 12 k-points): 57 s on 16 vCPUs (AMD EPYC).", "Together these used 25 vCPU-minutes."]}}